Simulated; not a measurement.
{"formula": "KNaAl2O(AsO4)2", "space_group": "Pnma", "property": "lattice thermal conductivity", "of": {"temperature_K": 300}, "method": {"name": "the phonons' Boltzmann equation with three-phonon, four-phonon and isotope scattering, and wave-like tunnelling between branches, on forces from r²SCAN", "program": "The DFT code, and phono3py 4.13, with our own scripts for the force constants, the four-phonon rates and the isotopes' scattering", "known_error": "In our test of r²SCAN near 300 K on 7 crystals with such strongly damped phonons, it was typically a factor of 1.4 from the measured value, and mostly too low. Our first tests had four-phonon rates from the quartic constants alone. With this record's method, on r²SCAN's or r²SCAN+rVV10's forces from the DFT code, 68 crystals' conductivities near 300 K lay a median of 12% above their measured values, and missed them by a factor of 1.3 on average. Most of those have no molecular ion."}, "notes": ["The conductivity is a mean over directions, for the perfect lattice as it is at 0 K, whether or not that survives to this temperature.", "The force constants were fitted to the forces in 36 randomly displaced supercells, with Born charges found by perturbation theory with r²SCAN.", "The strongest bonds set the cubic forces' share, which says little of a loosely held atom.", "The carriers' medians are weighted by the heat that each mode carries, and that of the free path needn't be the product of the other two. These medians follow whichever modes still carry the heat, so more scattering can raise them.", "The carriers' speed along a direction is only its part that way, and the figures that name no direction are of the mean.", "Branches are counted from the lowest at each wavevector.", "The phonons' mesh has 45 wavevectors, and a listed mode's share of the heat is that of all its equivalent wavevectors together. The modes nearest Γ also stand for the longer waves that the mesh misses, so their shares, and those of the lowest frequencies, depend on the mesh. The four-phonon rates are sampled at random, so the lifetime and share of a mode that is scattered mostly that way can be far off.", "Tunnelling between branches is in the conductivity, and is left out of the shares of the heat and of the medians.", "An element's sites are numbered in the order in which the structure lists them.", "Wavevectors q are in the reciprocal axes of the conventional cell.", "The remaining notes are on the crystal's structure and ground state.", "The gap in r²SCAN is typically 20 to 30% too narrow, by our tests."], "caution": "Some of these results are doubtful; see the notes after them.", "values": {"conductivity_W_per_m_K": 1.1, "conductivity_by_axis_W_per_m_K": {"a": 0.89, "b": 1.7, "c": 0.68}, "isotopically_pure_conductivity_W_per_m_K": 1.1, "conductivity_in_100_nm_grains_W_per_m_K": 1.1, "conductivity_by_axis_within_one_100_nm_grain_W_per_m_K": {"a": 0.88, "b": 1.7, "c": 0.66}, "frequency_below_which_heat_is_carried_in_100_nm_grains_cm-1": {"50%": 254, "90%": 561}, "percent_of_heat_by_the_lowest_three_branches_in_100_nm_grains": 19, "lattice_thermal_diffusivity_mm2_per_s": 0.48, "isochoric_heat_capacity_MJ_per_m3_K": 2.3, "heat_carriers": {"median_free_path_nm": 1.1, "median_speed_km_per_s": 1.9, "median_lifetime_ps": 0.64, "percent_of_heat_capacity_that_carries_half_the_heat": 5.9}, "heat_carriers_along_the_best_direction": {"median_speed_km_per_s": 1.8, "median_lifetime_ps": 0.6, "percent_of_heat_capacity_that_carries_half_the_heat": 4.6}, "heat_carriers_along_the_worst_direction": {"median_speed_km_per_s": 2.6, "median_lifetime_ps": 3.5, "percent_of_heat_capacity_that_carries_half_the_heat": 0.14}, "frequency_below_which_heat_is_carried_cm-1": {"50%": 246, "90%": 560}, "percent_of_heat_by_frequency_cm-1": {"0 to 100": 28, "100 to 200": 16, "200 to 300": 12, "300 to 400": 16, "400 to 500": 10, "500 to 600": 11, "600 to 700": 3, "over 700": 5}, "percent_of_heat_by_branch": {"1": 9, "2": 7, "3": 4, "4": 2, "5": 1, "6": 0, "7 to 180": 76}, "modes_that_carry_the_most_heat": [{"branch": 3, "at": "q = (0, 0, 1/3)", "equivalent_wavevectors": 2, "frequency_cm-1": 32, "speed_km_per_s": 4.7, "lifetime_ps": 3.5, "percent_of_heat": 3.0}, {"branch": 2, "at": "q = (0, 0, 1/3)", "equivalent_wavevectors": 2, "frequency_cm-1": 19, "speed_km_per_s": 2.8, "lifetime_ps": 9.5, "percent_of_heat": 2.9}, {"branch": 1, "at": "q = (1/3, 0, 0)", "equivalent_wavevectors": 2, "frequency_cm-1": 39, "speed_km_per_s": 2.4, "lifetime_ps": 4.3, "percent_of_heat": 2.9}, {"branch": 1, "at": "q = (1/3, 0, 1/3)", "equivalent_wavevectors": 4, "frequency_cm-1": 43, "speed_km_per_s": 1.9, "lifetime_ps": 4.2, "percent_of_heat": 2.9}, {"branch": 1, "at": "q = (0, 0, 1/3)", "equivalent_wavevectors": 2, "frequency_cm-1": 18, "speed_km_per_s": 2.7, "lifetime_ps": 9.2, "percent_of_heat": 2.7}, {"branch": 97, "at": "q = (1/3, 2/5, 1/3)", "equivalent_wavevectors": 8, "frequency_cm-1": 384, "speed_km_per_s": 4.0, "lifetime_ps": 1.0, "percent_of_heat": 2.4}, {"branch": 98, "at": "q = (1/3, 2/5, 1/3)", "equivalent_wavevectors": 8, "frequency_cm-1": 384, "speed_km_per_s": 3.7, "lifetime_ps": 1.0, "percent_of_heat": 2.0}, {"branch": 2, "at": "q = (0, 1/5, 0)", "equivalent_wavevectors": 2, "frequency_cm-1": 36, "speed_km_per_s": 3.2, "lifetime_ps": 1.4, "percent_of_heat": 1.3}], "heat_capacity_weighted_anharmonic_linewidth_percent_of_frequency": 7.2, "that_linewidth_without_four_phonon_scattering_percent": 3.8, "cubic_forces_at_classical_thermal_displacements_percent_of_harmonic": 15, "four_phonon_percent_of_heat_carrying_phonons_scattering": 18, "tunnelling_percent_of_conductivity": 51}, "structure": {"cell": {"a": 8.256, "b": 5.515, "c": 16.95}, "sites": [["K", "4c", 0.0497, 0.25, 0.231], ["Na", "4c", 0.0797, 0.25, 0.6337], ["Al", "4a", 0, 0, 0], ["Al", "4c", 0.2187, 0.25, 0.4399], ["As", "4c", 0.1908, 0.25, 0.8516], ["As", "4c", 0.3306, 0.25, 0.0591], ["O", "4c", 0.0146, 0.25, 0.4824], ["O", "4c", 0.0424, 0.25, 0.924], ["O", "4c", 0.0996, 0.25, 0.7656], ["O", "4c", 0.3345, 0.25, 0.1559], ["O", "4c", 0.4425, 0.25, 0.4359], ["O", "8d", 0.188, 0.5037, 0.3666], ["O", "8d", 0.2282, -0.0012, 0.0258]], "relaxed_in": "r²SCAN", "starting_structure": "a measured one from the Crystallography Open Database"}, "ground_state": {"method": "r²SCAN", "program": "dft", "energy_above_hull_meV_per_atom": 9, "magnetic_order": "none"}, "notes_on_the_results": {"notes": ["The isotopes' scattering is by Tamura's formula, with each atom's density of modes from our own sum over 5,555 wavevectors, in place of phono3py's widths.", "The four-phonon rates are our own sum of the golden rule. Beside the quartic constants, their amplitude has the cubic ones in second order, which cancel much of the quartic term where stiff bonds swing. Here four-phonon scattering still gives much of the mean linewidth. Small errors in the fitted constants can spoil that cancellation, so the linewidth may be too high, and the conductivity too low.", "Resonances, which the three-phonon rates already count, are subtracted from the four-phonon ones, and a rate that then falls below zero is set to zero.", "The conductivity may not be converged, since the mesh of phonons has only 45 wavevectors.", "The conductivity would be 30% higher without four-phonon scattering, and unchanged in the relaxation-time approximation.", "The grains' walls are taken to scatter every phonon. The conductivity in grains includes 0.55 W/(m K) of tunnelling, which was calculated again with the walls' scattering added to the modes' widths. The values by axis within one grain include tunnelling.", "Tunnelling isn't calculated again for the mean values without four-phonon scattering and with one isotope of each element, but is held at 0.55 W/(m K).", "By the fitted force constants, the lowest optical mode at Γ is 42 cm⁻¹, moving the atoms mostly along b, with 36% of its kinetic energy on O, 31% on As (18% on As1 and 13% on As2), 16% on Na and 15% on Al; and the lowest mode of the waves that double the cell, at q = (0, 0, 1/2), is 27 cm⁻¹, moving the atoms mostly along b, with 36% of its kinetic energy on As (18% on As1 and 18% on As2), 36% on O and 14% on Al. Under 40 cm⁻¹ the fit can be off by tens of cm⁻¹, and can hide a weak instability. A mode can be low because its atoms are heavy, so these shares needn't show which atom is held most loosely.", "At 300 K its phonons are strongly damped. Heat then also shifts their frequencies, which is left out, and can change the value by a third or more.", "A separate calculation of its harmonic spectrum, by frozen waves, found no imaginary mode at its own wavevectors."]}, "run_times": {"this_property": ["Drawing of randomly displaced supercells: 6 s on 4 vCPUs (Intel Xeon).", "r²SCAN single point, 40 runs: from 12 s (240 atoms, 1 k-point) to 2.7 min (300 atoms, 2 k-points) on 16 vCPUs, summing to 26 min.", "r²SCAN DFPT permittivity and Born charges with their ground state (60 atoms, 12 k-points, further k-points of its own for the field's response): 38 s on 16 vCPUs (AMD EPYC).", "phono3py and our own script, phonon Boltzmann transport with three-phonon scattering and randomly sampled four-phonon processes, after a fit of force constants to given forces (60 atoms, 45 three-phonon q-points): 20 min on 16 vCPUs (AMD EPYC).", "Together these used 12 vCPU-hours."]}}